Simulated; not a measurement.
{"formula": "Ba2NdSbO6", "space_group": "R-3", "property": "point defect", "of": {"defect": "Mg on Nd's site"}, "method": {"name": "HSE06 supercell at one k-point, with the atoms held where r²SCAN left them after a search in PBEsol, and corrected for its size", "program": "VASP 6.6.1, with our DFT code for the band gap and the permittivities, and pydefect 0.10.1 for the correction", "known_error": "Only two deep acceptors' levels were checked, which were 0.06 and 0.13 eV deeper than measured; it binds localised holes less deeply than our study in r²SCAN, by up to 2 eV in the widest gaps."}, "notes": ["Charges from +3 to −1 were calculated, in a supercell of 60 atoms whose images lie 10.5 Å apart. There, at one mean-value k-point, away from Γ, VASP relaxed 17 defect structures with PBEsol, and then, with r²SCAN, the best at each charge that the defect held. A relaxation stops, often at its first step in the second functional, once it is predicted to gain under 4 meV more in the first or 8 meV in the second, and that gain is counted. One that runs out of steps may have up to 50 meV left. The size correction (after Kumagai and Oba) uses a static permittivity of 21 to 26 by axis.", "This Mg has no valence electron left to give once the defect's charge is −1, so at +1 the further holes are on the host's atoms. Only the nearest neighbours are listed, so longer bonds may be left out.", "The remaining notes are on the crystal's structure and ground state.", "Nd is calculated as trivalent, with its 4f electrons held in the core, so their moment and levels are left out. Its PAW file is pslibrary's, regenerated with an added f projector that was set by agreement with VASP.", "The gap in r²SCAN is usually too narrow, but the 4f levels that are left out, above all Pr's and Tb's, can really lie inside a wide gap, and make the real one narrower still.", "The ground state's values with spin–orbit coupling are our DFT code's without it, plus the changes that VASP finds in r²SCAN, since our DFT code can't add it with our PAW files that hold 4f electrons in the core."], "caution": "Some of these results are doubtful; see the notes after them.", "values": {"host_band_gap_eV": 5.73, "stable_charges": [2, 1, 0, -1], "transition_levels": [{"charges": "+2/+1", "above_valence_band_eV": 0.33, "below_conduction_band_eV": 5.39}, {"charges": "+1/0", "above_valence_band_eV": 0.66, "below_conduction_band_eV": 5.07}, {"charges": "0/-1", "above_valence_band_eV": 0.67, "below_conduction_band_eV": 5.06}]}, "structure": {"cell": {"a": 6.087, "c": 14.798}, "sites": [["Ba", "6c", 0, 0, 0.251], ["Nd", "3a", 0, 0, 0], ["Sb", "3b", 0, 0, 0.5], ["O", "18f", 0.0273, 0.4727, 0.2443]], "relaxed_in": "r²SCAN", "starting_structure": "a calculated one from the Materials Project"}, "ground_state": {"method": "r²SCAN", "program": "our DFT code", "energy_above_hull_meV_per_atom": 0, "magnetic_order_without_4f_moments": "none"}, "notes_on_the_results": {"notes": ["VASP then ran HSE06 on five of the defect's structures and on the perfect cell, with the atoms held. Those are the states that were stable in r²SCAN or might become so, and the hybrid hasn't tested any other charge. The valence-band top is the perfect cell's highest level, moved by r²SCAN's step from its k-point to the true top, and the gap of 5.7 eV is HSE06's by our DFT code. These values leave out spin–orbit coupling, which hardly changes the ground state's gap. The 4f electrons of Nd are held in the core, so any band edge, level or trapping that they would bring is left out.", "As the Fermi level rises through the gap, the defect's charge goes from +2 to +1, then 0, then −1. (+2/+1) lies 0.33 eV above the valence-band top and 5.39 eV below the conduction-band bottom. (+1/0) lies 0.66 eV above the valence-band top and 5.07 eV below the conduction-band bottom. (0/−1) lies 0.67 eV above the valence-band top and 5.06 eV below the conduction-band bottom.", "Counting from the valence-band top, the study from r²SCAN's energies, in the same gap, has (+1/0) unsettled at 0.17 eV; (0/−1) at 0.97 eV. That study's energy at a charge of 0 isn't plain r²SCAN's, whose self-interaction tends to spread a carrier. The trapped hole's energy is taken from its orbital, as calculated in the same structure without that carrier.", "At a charge of −1, it has 6 O at 2.21 to 2.24 Å, where Nd had 6 O at 2.33 Å. At a charge of 0, with one unpaired electron and 68% of the atoms' spin on one O, it has 6 O at 2.12 to 2.31 Å, where Nd had 6 O at 2.33 Å. At a charge of +1, it has 5 O at 2.02 to 2.22 Å, where Nd had 6 O at 2.33 Å (of which 1 O is now 2.85 Å away), and one O atom has moved 0.9 Å off its site, and two O have formed a bond of 1.54 Å. At a charge of +2, with one unpaired electron and 71% of the atoms' spin on four O, it has 5 O at 2.02 to 2.19 Å, where Nd had 6 O at 2.33 Å (of which 1 O is now 2.88 Å away), and one O atom has moved 0.9 Å off its site, and two O have formed a bond of 1.54 Å.", "With self-interaction taken out, the study in r²SCAN traps a hole 0.97 eV from the valence-band top, at a charge of 0. Methods can differ by half an eV or more on such a carrier, even on one structure.", "The charge 0 is stable by only 0.01 eV, which is within this method's error, so it may not be stable at all. In the study in r²SCAN, the last hole at a charge of +1 is bound hardly more deeply, if at all, than one that traps itself in the perfect crystal, which gains 0.48 eV with its self-interaction avoided. So it may belong or pass to the host, and that charge may not be stable. HSE06 often makes so wide a gap too narrow, by a few tenths of an eV or, in the widest, by over 2 eV, so levels may lie further from one edge or both than is given, and one just inside the true gap may be missed."]}, "run_times": {"this_property": ["Our DFT code, r²SCAN single point (10 atoms, 4×4×4 k-mesh): 4 s on 4 vCPUs (AMD EPYC).", "Our DFT code, HSE06 single point with band energies (10 atoms, 3×3×3 k-mesh, bands at 1 k-point): 17 s on 16 vCPUs (Intel Xeon).", "Our DFT code, r²SCAN single point with band energies (10 atoms, 5×5×5 k-mesh, bands at 4 k-points): 8 s on 4 vCPUs (Intel Xeon).", "Our DFT code, r²SCAN DFPT Γ-point phonons, permittivity and Born charges with their ground state (10 atoms, 4×4×4 k-mesh, 4×4×4 k-mesh for the field's response in a reduced basis, 8×8×8 k-mesh for the sum of the electric susceptibility): 2.8 min on 16 vCPUs (AMD EPYC).", "pydefect, finite-size charge corrections, 25 runs: 2 to 3 s each on 4 vCPUs (AMD EPYC), summing to 62 s.", "Its runs, timed or not, include those on the perfect crystal, and the semilocal search for the defect's structures."]}}